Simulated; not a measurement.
{"formula": "MgNiZn3", "space_group": "P1", "property": "Bader charges", "method": {"name": "r²SCAN, with Bader's analysis of the density", "program": "our DFT code", "known_error": "In our tests on over 100 crystals, our DFT code's and VASP's mean charges of an element differed by 0.01 e in the median, and by about 0.3 e at most, in perchlorates, where our DFT code's match a calculation with all the electrons."}, "notes": ["Sites are numbered by element in the order of the structure's list, and are given only where an element's atoms differ by 0.05 e or more.", "A Bader charge is not an oxidation state: in a salt it's usually smaller, and in an alloy it also counts how the atoms share the space.", "Our own script averages the atoms' charges, and gives any maximum of the density on a bond between two like atoms of a non-metal or metalloid to those atoms.", "Electrons between the atoms, as in an electride, count as an atom's unless the density has a maximum there."], "structure": {"cell": {"a": 4.934, "b": 4.985, "c": 6.227, "alpha": 73.27, "beta": 75.95, "gamma": 88.13}, "sites": [["Mg", "1a", 0, 0, 0], ["Mg", "1a", 0.3925, 0.8847, 0.3634], ["Ni", "1a", 0.051, 0.593, 0.7981], ["Ni", "1a", 0.8766, 0.097, 0.5131], ["Zn", "1a", 0.2021, 0.4276, 0.1607], ["Zn", "1a", 0.3117, 0.2982, 0.5627], ["Zn", "1a", 0.5271, 0.7962, 0.824], ["Zn", "1a", 0.5796, 0.2852, 0.8512], ["Zn", "1a", 0.702, 0.4303, 0.1821], ["Zn", "1a", 0.8635, 0.6207, 0.473]], "relaxed_in": "r²SCAN", "starting_structure": "a calculated one from the Alexandria database"}, "values": {"mean_charges_e": {"Mg": 1.57, "Ni": -0.63, "Zn": -0.31}, "charges_of_unlike_sites_e": {"Ni1": -0.69, "Ni2": -0.58, "Zn1": -0.35, "Zn2": -0.26, "Zn3": -0.18, "Zn4": -0.32, "Zn5": -0.38, "Zn6": -0.39}, "mean_basin_volumes_Å3": {"Mg": 6.2, "Ni": 16.1, "Zn": 16.3}}, "ground_state": {"method": "r²SCAN", "program": "our DFT code", "energy_above_hull_meV_per_atom": 70, "magnetic_order": "none"}, "run_times": {"this_property": ["Our DFT code, r²SCAN single point with Bader charges (10 atoms, 630 k-points): 60 s on 16 vCPUs (AMD EPYC)."]}}